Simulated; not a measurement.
{"formula": "Y5Pt2In", "space_group": "I4/mcm", "property": "orbital make-up of the electronic states", "method": {"name": "r²SCAN, with Löwdin's projections of the states", "program": "our DFT code", "known_error": "In our tests on 61 crystals, our DFT code and VASP agreed within 0.05 eV on a centre and 1 point on a share nine times in ten, but another choice of orbitals often changes a share by 10 to 60% of itself, and typically moves a centre by 0.1 eV, or by 0.3 for an early metal's d and 0.7 for a metal's p."}, "notes": ["Our DFT code projects the states on free atoms' orbitals, made orthogonal by Löwdin's method, and our own script averages over energy, so counts and shares are approximate.", "A shell's centre is the mean energy of the middle 80% of its filled states, over all its element's atoms, and its marks are the means around their 10% and 90% points. Its count includes its share of the bonds, so a formally empty shell has one too.", "Energies are from the Fermi level, and states are counted down to −12 eV, or −17 for Y 4d, In 5s and In 5p. A shell may have gaps between its marks, so its centre is a mean and needn't be a level. Weight in a distant band can pull a mark far out, and the centre too.", "Densities of states are of both spins, and are converged to about 5%, except beside narrow peaks and in dips. Those at the Fermi level are averaged over about 0.1 eV, so beside a steep edge they take in its tail.", "The rest of the states lies in shells that aren't named, such as most elements' outer s, or in no orbital, as between the atoms. Most metals' empty p shells aren't projected on, so their neighbours' counts and shares take in part of that weight.", "The d shell of Y is wide enough to take in part of the neighbours' states, so its weight in the filled states and at the Fermi level can be too high.", "These states are calculated without spin–orbit coupling, which would split In 5p and Pt 5d."], "caution": "The crystal's structure or ground state is in some doubt; see the notes after the results.", "structure": {"cell": {"a": 7.854, "c": 13.515}, "sites": [["Y", "4c", 0, 0, 0], ["Y", "16l", 0.1597, 0.6597, 0.1367], ["Pt", "8h", 0.3637, 0.8637, 0], ["In", "4a", 0, 0, 0.25]], "relaxed_in": "r²SCAN", "starting_structure": "a calculated one from the Alexandria database"}, "values": {"filled_shells": {"Y 4d": {"electrons_per_atom": 2.0, "centre_eV": -1.99, "lower_mark_eV": -4.6, "upper_mark_eV": -0.2}, "Pt 5d": {"electrons_per_atom": 9.0, "centre_eV": -3.72, "lower_mark_eV": -4.4, "upper_mark_eV": -2.8}, "In 5s": {"electrons_per_atom": 1.2, "centre_eV": -5.69, "lower_mark_eV": -6.4, "upper_mark_eV": -3.7}, "In 5p": {"electrons_per_atom": 2.8, "centre_eV": -1.51, "lower_mark_eV": -3.3, "upper_mark_eV": -0.4}}, "states_at_the_fermi_level_per_eV_per_atom": 0.99, "mean_states_per_eV_per_atom_in_ranges_from_the_fermi_level": {"−1.5 to 0 eV": 0.67, "−0.3 to 0 eV": 0.94, "0 to 0.3 eV": 1.05, "0 to 1.5 eV": 1.04}, "shares_at_the_fermi_level_percent": {"Y 4d": 73, "In 5p": 9, "Pt 5d": 4, "the rest": 14}, "states_at_the_fermi_level_per_eV_per_atom_of_its_element": {"Y 4d": 1.16, "Pt 5d": 0.15, "In 5s": 0.026, "In 5p": 0.72}}, "ground_state": {"method": "r²SCAN", "program": "our DFT code", "energy_above_hull_meV_per_atom": 4, "magnetic_order": "ferromagnetic"}, "notes_on_the_results": {"notes": ["Within 1.5 eV of the Fermi level the density of states, per eV and atom and averaged over about 0.1 eV, is highest (1.39) at +1.40 eV. Within 1.5 eV of the Fermi level it is lowest (0.44) at the lower end of that range.", "The remaining notes are on the crystal's structure and ground state.", "DFT often gives a metal weak moments that the real one lacks, so this one's may not be real."]}, "run_times": {"this_property": ["Our DFT code, r²SCAN single point with density of states (16 atoms, 6×6×6 k-mesh, 10×10×10 k-mesh for the density of states, spin-polarised): 1.8 min on 16 vCPUs (AMD EPYC)."]}}